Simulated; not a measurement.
{"formula": "Sr2Ni17", "space_group": "R-3m", "property": "relaxed structure and formation energy", "method": {"name": "r²SCAN", "program": "dft", "known_error": "On magnetic metals in our tests, it missed measured formation enthalpies by 0.08 eV per atom and volumes by 2% on average. Its competing phases and elements may have used any of our builds. Put on one zero, their energies agreed within 0.13 meV per atom in nine of ten, but about one magnetic run in fifty ended in another state."}, "notes": ["A learned potential took the relaxation's first steps, and DFT finished it. No distortion of lower symmetry was looked for, except any that an order of spins or orbitals brings, so the crystal may be unstable against one.", "The hull is built from a list of measured and predicted phases of these elements, in the same method. Most of those were relaxed by a learned potential and then loosely by DFT, which in a few left the potential's cell as it was.", "In our tests the cohesive energies of 22 transition metals missed by 0.4 eV per atom on average, and a compound carries its elements' errors in proportion.", "The states at the Fermi level are averaged over about 0.1 eV.", "A label such as Ni1 counts that element's sites, in the structure's order.", "r²SCAN can give a metal moments that are too large, or that the real one lacks, and can choose the wrong order."], "values": {"formation_energy_eV_per_atom": 0.029, "energy_above_hull_meV_per_atom": 42, "cohesive_energy_eV_per_atom": 4.32, "band_gap_eV": 0.0, "states_at_fermi_level_per_eV_per_atom": 0.96, "unenhanced_sommerfeld_coefficient_mJ_per_K2_per_mol_of_atoms": 2.25, "density_g_per_cm3": 7.98, "volume_Å3_per_atom": 12.85, "magnetic_order": "ferromagnetic", "kind_of_order_is_decided_in_this_method": true, "net_moment_μB_per_formula_unit": 10.28, "dimensions_of_bonding": 3, "is_polar": false, "nearest_neighbours_Å": {"Ni–Ni": 2.33, "Sr–Ni": 2.99}, "neighbours": {"Sr": "19 Ni at 2.99 to 3.23 Å and 1 Sr at 3.75 Å", "Ni1": "13 Ni at 2.33 to 2.65 Å and 1 Sr at 2.99 Å", "Ni2": "10 Ni (4 at 2.36, 4 at 2.39 and 2 at 2.56 Å) and 2 Sr at 3.23 Å [icosahedron]", "Ni3": "10 Ni at 2.36 to 2.65 Å and 2 Sr at 3.02 Å [distorted icosahedron]", "Ni4": "9 Ni at 2.39 to 2.62 Å and 3 Sr (1 at 3.03, 1 at 3.11 and 1 at 3.18 Å) [distorted icosahedron]"}, "lowest_mixture_of_other_formulas": [{"formula": "Ni", "share_of_atoms": 0.737}, {"formula": "Sr2Ni3", "space_group": "P-3m1", "share_of_atoms": 0.263, "formation_energy_eV_per_atom": -0.048, "structure_is_from": "OQMD"}], "energy_above_that_mixture_meV_per_atom": 42}, "structure": {"cell": {"a": 8.374, "c": 12.057}, "sites": [["Sr", "6c", 0, 0, 0.3443], ["Ni", "6c", 0, 0, 0.0965], ["Ni", "9d", 0.5, 0, 0.5], ["Ni", "18f", 0.2838, 0, 0], ["Ni", "18h", 0.1626, 0.8374, 0.1769]], "relaxed_in": "r²SCAN", "before_relaxation": {"source": "a calculated one from the Alexandria database", "space_group": "R-3m", "cell": {"a": 8.45, "c": 12.178}, "sites": [["Sr", "6c", 0, 0, 0.3445], ["Ni", "6c", 0, 0, 0.0973], ["Ni", "9d", 0.5, 0, 0.5], ["Ni", "18f", 0.2847, 0, 0], ["Ni", "18h", 0.1625, 0.8375, 0.1778]]}}, "notes_on_the_results": {"notes": ["The formation energy is relative to fcc Sr (ferromagnetic in r²SCAN, unlike the real metal; the moments lower that metal by about 8 meV per Sr atom) and ferromagnetic fcc Ni.", "Another structure of this formula, one built by analogy in space group P6_3/mmc, lies 2 meV per atom above the crystal, which counts as a tie, and has nearly the same volume."]}, "run_times": {"relaxation_and_ground_state": ["The learned potential PET-OMat, first guess at the structure, which DFT may not use (19 atoms): 11 s on 4 vCPUs (AMD EPYC).", "r²SCAN single point, 2 runs (19 atoms): 26 s (200 k-points, light settings) and 33 s (50 k-points, spin-polarised) on 4 vCPUs (Intel Xeon).", "r²SCAN single point, 13 runs (spin-polarised): from 16 s (19 atoms, 200 k-points, light settings) to 4.1 min (38 atoms, 100 k-points, light settings) on 16 vCPUs, summing to 11 min.", "r²SCAN relaxation, 2 runs (spin-polarised): 32 s (19 atoms, 175 k-points, 4 steps) and 1.8 min (38 atoms, 108 k-points, 5 steps) on 16 vCPUs (Intel Xeon).", "r²SCAN single point with band energies (19 atoms, 400 k-points, bands at 110 k-points, spin-polarised): 81 s on 16 vCPUs (Intel Xeon).", "Together these used 4.1 vCPU-hours."]}}